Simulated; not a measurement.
{"formula": "SrGeO3", "space_group": "C2/c", "property": "spin–orbit splittings at the band edges", "method": {"name": "r²SCAN with spin–orbit coupling", "program": "dft", "known_error": "In our tests on 11 semiconductors with no atom heavier than tellurium, r²SCAN's split-off energies were typically 5% under the measured ones (in Carrier and Wei, arXiv:cond-mat/0403409), while its gaps are usually too narrow, and its spin splittings have had only one test against measurement (Sakano et al., arXiv:1205.3005)."}, "notes": ["The bands, and so the gap, were made self-consistent with spin–orbit coupling, with no atom moved.", "The crystal has an inversion, which with time reversal keeps every level twofold, so no band's spins are split.", "Coordinates of k are in the reciprocal axes of the conventional cell.", "The remaining notes are on the crystal's structure and ground state.", "The gap in r²SCAN is typically 20 to 30% too narrow, by our tests."], "structure": {"cell": {"a": 12.562, "b": 7.273, "c": 11.265, "beta": 111.34}, "sites": [["Sr", "4c", 0.25, 0.25, 0], ["Sr", "8f", 0.0858, 0.2437, 0.4993], ["Ge", "4e", 0, 0.8433, 0.25], ["Ge", "8f", 0.1295, 0.4525, 0.2463], ["O", "4e", 0, 0.3504, 0.25], ["O", "8f", 0.0506, 0.0612, 0.899], ["O", "8f", 0.1161, 0.3011, 0.7486], ["O", "8f", 0.1251, 0.4066, 0.0951], ["O", "8f", 0.2276, 0.4038, 0.3944]], "relaxed_in": "r²SCAN", "starting_structure": "a measured one from the Crystallography Open Database"}, "values": {"r²SCAN_gap_without_the_coupling_eV": 4.13, "r²SCAN_gap_with_the_coupling_eV": 4.13, "valence_top_at": "near k = (0.12, 0, 0.27)", "conduction_bottom_at": "Γ", "valence_spin_splitting_meV": 0, "valence_spin_splitting_coefficient_α_eV_Å": 0, "conduction_spin_splitting_meV": 0, "conduction_spin_splitting_coefficient_α_eV_Å": 0}, "measured": ["Measured: band gap 5.2 eV (optical transmission)."], "ground_state": {"method": "r²SCAN", "program": "dft", "energy_above_hull_meV_per_atom": 0, "magnetic_order": "none"}, "notes_on_the_results": {"notes": ["Without the coupling, neither edge is a threefold level that lies clear of the other bands, so no split-off energy is given."]}, "run_times": {"this_property": ["r²SCAN+SOC single point with band energies (30 atoms, 24 k-points, with a search for the band edges): 30 min on 16 vCPUs (AMD EPYC)."]}}